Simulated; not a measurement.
{"formula": "CoCl2", "space_group": "I-43m", "property": "magnetic ordering temperature, exchange couplings and magnons", "method": {"name": "r²SCAN+U+rVV10 (U = 2.3 eV on Co) fit to collinear orders' energies, with a classical Monte Carlo", "program": "The DFT code and UppASD 6.0.2", "known_error": "On oxides and fluorides with a U it was mostly too low, and came within a quarter of the measured ordering temperature for 7 of 9 in our first test but only 1 of 11 in a second, where it gave 0.1 to 2 times the measured one, and it was far too high for a ferromagnetic iodide."}, "notes": ["The couplings are from the energies of collinear orders, with the relaxed crystal held. 9 runs were made, in cells of up to 36 atoms. The k-meshes have 27 points.", "The magnons are from linear spin-wave theory without anisotropy.", "The Curie–Weiss temperature is much rougher than an ordering temperature, and can have the wrong sign where couplings compete.", "A coupling's neighbours are the number of such pairs that an atom of its first site has, on average.", "With the same couplings, quantum spins S would have mean-field and Curie–Weiss temperatures (S + 1)/S times as large as these classical ones.", "With a U the couplings and magnons may still be too strong. Classical spins order too low, which can hide that in the temperature.", "The remaining notes are on the crystal's structure and ground state.", "In our tests on five chlorides and bromides, the gap in r²SCAN with a U was up to 1.5 eV too narrow.", "r²SCAN+U+rVV10 can choose the wrong magnetic order, or give one to a crystal that really has none."], "structure": {"cell": {"a": 10.483}, "sites": [["Co", "12d", 0.25, 0.5, 0], ["Cl", "24g", 0.1288, 0.1288, 0.3741]], "relaxed_in": "r²SCAN+U+rVV10 (U = 2.3 eV on Co)", "starting_structure": "a calculated one from the Open Quantum Materials Database"}, "values": {"neel_temperature_K": 60, "mean_field_temperature_K": 96, "curie_weiss_temperature_K": -96, "model_keeps_the_order": true, "magnon_bandwidth_meV": 17, "fastest_magnon_speed_km_per_s": 5.6, "mean_spins_with_what_they_induce_μB": {"Co": 3.0}, "chief_couplings": [{"pair": "Co–Co", "distance_Å": 3.71, "neighbours": 4, "spins": "opposed", "J_meV": -6.05}, {"pair": "Co–Co", "distance_Å": 5.24, "neighbours": 2, "spins": "parallel", "J_meV": -0.23}, {"pair": "Co–Co", "distance_Å": 6.42, "neighbours": 8, "spins": "parallel", "J_meV": 0.06}, {"pair": "Co–Co", "distance_Å": 7.41, "neighbours": 4, "spins": "opposed", "J_meV": -0.16}]}, "measured": ["Measured on CoCl2 (CdCl2 type, R-3m): Curie-Weiss temperature 38.1 K (magnetic susceptibility).", "Measured on CoCl2 (hexagonal layered, R-3m): Néel temperature 25 K.", "Measured on CoCl2 (R-3m): Néel temperature 24.9 K (specific heat maximum)."], "ground_state": {"method": "r²SCAN+U+rVV10", "program": "dft", "energy_above_hull_meV_per_atom": 107, "magnetic_order": "antiferromagnetic"}, "notes_on_the_results": {"notes": ["They are fitted to E = −Σ J e·e over pairs of unit vectors, so a positive J favours parallel spins. There are 4 couplings, out to 7.4 Å, which take in those of longer bonds. The fit misses the energies by 0.01 meV per spin, where those energies span 25 meV per spin.", "All of one atom's couplings add up to: Co +24.9 meV. In such a sum each counts as positive where it favours this order. In the model, parallel spins lie 25 meV per spin above this order, with the structure held.", "In the model this order is stable against every small turn, so no spiral, canting or other order lies lower.", "The remaining notes are on the crystal's structure and ground state.", "The crystal lies 107 meV per atom above another structure of this formula, a measured one (COD 1011293) in space group R-3m."]}, "run_times": {"this_property": ["r²SCAN+U+rVV10 single point, 7 runs (3×3×3 k-mesh, spin-polarised): from 16 s (18 atoms) to 78 s (36 atoms) on 16 vCPUs (Intel Xeon), summing to 4.2 min.", "r²SCAN+U+rVV10 single point, 2 runs (18 atoms, 3×3×3 k-mesh, spin-polarised): 37 to 41 s each on 4 vCPUs (Intel Xeon).", "UppASD, classical Heisenberg Monte Carlo temperature scan with the model's ground state and spin waves (12 spins and 108 couplings per cell, supercells of some thousands of spins): 13 s on 16 vCPUs (Intel Xeon).", "Together these used 77 vCPU-minutes."]}}